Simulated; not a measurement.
{"formula": "C16H16N4O3", "space_group": "P-1", "property": "band gap", "method": {"name": "HSE06, without phonons or spin–orbit coupling, but for the values that name the coupling", "program": "dft", "known_error": ""}, "notes": ["Coordinates of k are in the reciprocal axes of the conventional cell."], "values": {"band_gap_eV": 2.66, "gap_type": "direct", "valence_top_at": "zone-boundary point k = (0.5, −0.5, 0.5)", "conduction_bottom_at": "zone-boundary point k = (0.5, −0.5, 0.5)", "least_direct_gap_eV": 2.66, "band_gap_with_spin_orbit_eV": 2.66}, "structure": {"cell": {"a": 6.928, "b": 8.43, "c": 13.477, "alpha": 104.92, "beta": 96.45, "gamma": 102.82}, "sites": [["C", "2i", 0.011, 0.3372, 0.3409], ["C", "2i", 0.0074, 0.2133, 0.1588], ["C", "2i", 0.0614, 0.3562, 0.2482], ["C", "2i", 0.0916, 0.9462, 0.8354], ["C", "2i", 0.0913, 0.8221, 0.6508], ["C", "2i", 0.1404, 0.9667, 0.7417], ["C", "2i", 0.2199, 0.8382, 0.3616], ["C", "2i", 0.2467, 0.4922, 0.9634], ["C", "2i", 0.2597, 0.9795, 0.4496], ["C", "2i", 0.2718, 0.8581, 0.2685], ["C", "2i", 0.3518, 0.1413, 0.4412], ["C", "2i", 0.3626, 0.0189, 0.2609], ["C", "2i", 0.3913, 0.287, 0.529], ["C", "2i", 0.3866, 0.5691, 0.8202], ["C", "2i", 0.4031, 0.1607, 0.3468], ["C", "2i", 0.4583, 0.7758, 0.9972], ["H", "2i", 0.0504, 0.4444, 0.4111], ["H", "2i", 0.1225, 0.0547, 0.904], ["H", "2i", 0.1139, 0.3459, 0.0687], ["H", "2i", 0.1424, 0.4783, 0.2425], ["H", "2i", 0.1486, 0.7149, 0.3688], ["H", "2i", 0.1783, 0.3693, 0.904], ["H", "2i", 0.2512, 0.1058, 0.6628], ["H", "2i", 0.2422, 0.7481, 0.2005], ["H", "2i", 0.2965, 0.4418, 0.7769], ["H", "2i", 0.3402, 0.6599, 0.7843], ["H", "2i", 0.3623, 0.862, 0.994], ["H", "2i", 0.402, 0.0331, 0.1874], ["H", "2i", 0.4018, 0.1778, 0.0285], ["H", "2i", 0.4723, 0.2871, 0.3432], ["H", "2i", 0.4909, 0.7704, 0.0771], ["H", "2i", 0.4555, 0.4248, 0.1835], ["O", "2i", 0.0492, 0.2242, 0.0662], ["O", "2i", 0.2315, 0.1212, 0.7378], ["O", "2i", 0.221, 0.5175, 0.0557], ["N", "2i", 0.1311, 0.827, 0.5544], ["N", "2i", 0.2167, 0.9738, 0.5474], ["N", "2i", 0.3583, 0.6072, 0.9281], ["N", "2i", 0.425, 0.4084, 0.599]], "relaxed_in": "r²SCAN+rVV10", "starting_structure": "a measured one from the Crystallography Open Database"}, "ground_state": {"method": "r²SCAN+rVV10", "program": "dft", "energy_above_hull_meV_per_atom": 246, "band_gap_eV": 2.04, "magnetic_order": "none"}, "notes_on_the_results": {"notes": ["The valence bands are as high at the zone-boundary point k = (0.5, −0.5, 0), to within 0.01 eV.", "Spin–orbit coupling doesn't change the gap in r²SCAN on this structure, and so is taken not to change HSE06's."]}, "run_times": {"this_property": ["HSE06 single point with band energies (78 atoms, 12 k-points, bands at 6 k-points): 69 s on 32 vCPUs (Intel Xeon).", "r²SCAN single point, 2 runs (78 atoms): 25 s (18 k-points) and 41 s (64 k-points) on 16 vCPUs (Intel Xeon).", "r²SCAN single point with band energies, 2 runs (78 atoms, 18 k-points): 36 s (bands at 45 k-points) and 2.0 min (bands at 94 k-points) on 16 vCPUs (Intel Xeon).", "r²SCAN+SOC single point with band energies (78 atoms, 18 k-points, with a search for the band edges over many further k-points): 48 s on 16 vCPUs (Intel Xeon).", "Together these used 1.8 vCPU-hours.", "Of these, the runs added for a study of the band edges with spin–orbit coupling (methods run: r²SCAN, r²SCAN+SOC) used 73 vCPU-minutes.", "A calculation may also rest on runs that weren't added for it."]}}